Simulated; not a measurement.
{"formula": "Rh2Sb", "space_group": "Fm-3m", "property": "Mössbauer parameters", "of": {"nucleus": "121Sb"}, "method": {"name": "r²SCAN", "program": "dft", "known_error": "In our tests its isomer shifts missed 16 measured ones by 0.5 mm/s on average, and its quadrupole couplings missed 83 measured ones of various elements, three of them Sb's, by 10% in the median."}, "notes": ["The parameters are for atoms at rest. Velocities are for the γ ray of 37.13 keV.", "The isomer shift is against InSb, from the density at the nucleus by a straight line that is fitted to the measured shifts of 16 sites. In our tests that line put InSb itself at +0.47 mm/s, and not at zero. How well it ranks similar crystals hasn't been tested.", "The values leave out spin–orbit coupling."], "structure": {"cell": {"a": 5.994}, "sites": [["Rh", "8c", 0.25, 0.25, 0.25], ["Sb", "4a", 0, 0, 0]], "relaxed_in": "r²SCAN", "starting_structure": "a calculated one from the Alexandria database"}, "values": {"sites": {"Sb": {"isomer_shift_mm_per_s": 2.89, "quadrupole_coupling_mm_per_s": 0}}}, "ground_state": {"method": "r²SCAN", "program": "dft", "energy_above_hull_meV_per_atom": 1, "magnetic_order": "none"}, "notes_on_the_results": {"notes": ["By Löwdin's projections, Sb's valence shell holds 1.48 s and 3.23 p electrons. These counts move charge from anions to cations, so they compare only between sites with like neighbours, and to about 0.03 electron. In a few test crystals an s electron was worth about −19 mm/s of shift, and a p electron +1."]}, "run_times": {"this_property": ["r²SCAN single point with electric field gradients, 2 runs (3 atoms): 8 s (19×19×19 k-mesh) and 13 s (26×26×26 k-mesh) on 4 vCPUs (AMD EPYC).", "r²SCAN single point (3 atoms, 16×16×16 k-mesh): 7 s on 4 vCPUs (AMD EPYC).", "Together these used 1.9 vCPU-minutes."]}}